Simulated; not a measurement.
{"formula": "SrCoAs2O7", "space_group": "P2_1/c", "property": "infrared spectrum", "method": {"name": "r²SCAN+U (U = 2.3 eV on Co), from the harmonic vibrations at Γ and the Born charges, with those charges from Berry phases, and with the electronic permittivity in HSE06", "program": "dft", "known_error": "In our tests of r²SCAN on 200 measured infrared and Raman lines of 41 crystals, half of the frequencies were within 1.6% and nine in ten within 7%, soft ones worst, but no intensity was compared with a measurement; none of those tests was on a magnet."}, "notes": ["In our tests HSE06's electronic permittivity was 5% below the measured one in MnO, and 7 to 25% below PBEsol+U's in four oxides.", "By symmetry, the optical modes are 33Ag + 33Bg, seen in Raman spectra alone; and 32Au + 31Bu, seen in infrared spectra alone.", "Only a few kinds of bond are examined in naming a mode's motion, so it may also stretch others.", "The lines are at their harmonic, transverse frequencies. Stability away from Γ wasn't calculated. Intensities are areas, averaged over directions and for a mole of the formula as it's written. A relative one has the largest as 100, and is null where symmetry forbids the line. Brackets give the direction of the field that is absorbed. Only the main shares of the kinetic energy are given.", "The remaining notes are on the crystal's structure and ground state.", "In our tests on oxides, the gap in r²SCAN with a U missed measured ones by 0.5 eV on average, and was about as often too wide as too narrow.", "r²SCAN+U can choose the wrong magnetic order, or give one to a crystal that really has none."], "caution": "Some of these results are doubtful; see the notes after them.", "structure": {"cell": {"a": 5.54, "b": 8.386, "c": 14.119, "beta": 112.02}, "sites": [["Sr", "4e", 0.0101, 0.1708, 0.22], ["Co", "4e", 0.276, 0.6424, 0.6073], ["As", "4e", 0.3388, 0.1961, 0.0144], ["As", "4e", 0.4183, 0.0241, 0.6636], ["O", "4e", 0.0977, 0.1746, 0.9003], ["O", "4e", 0.1757, 0.0472, 0.7041], ["O", "4e", 0.2724, 0.0996, 0.1068], ["O", "4e", 0.3068, 0.6182, 0.7646], ["O", "4e", 0.3175, 0.1001, 0.5388], ["O", "4e", 0.3544, 0.6558, 0.4746], ["O", "4e", 0.501, 0.6651, 0.1539]], "relaxed_in": "r²SCAN+U (U = 2.3 eV on Co)", "starting_structure": "a measured one from the Crystallography Open Database"}, "values": {"infrared_active_lines": 63, "strongest_line_cm-1": 779, "its_intensity_km_per_mol": 591, "total_intensity_km_per_mol": 5687, "highest_polar_longitudinal_frequency_cm-1": 930, "lines": [{"frequency_cm-1": 52, "symmetry": "Ag", "relative_intensity": null, "raman_active": true, "kinetic_energy": "Sr 43%, As 29%, O 20%"}, {"frequency_cm-1": 67, "symmetry": "Bg", "relative_intensity": null, "raman_active": true, "kinetic_energy": "Sr 36%, As 33%, O 26%"}, {"frequency_cm-1": 75, "symmetry": "Bu (⊥ b)", "relative_intensity": 0, "raman_active": false, "kinetic_energy": "As 51%, O 31%, Co 18%", "motion": "shifts As₂O₇ groups"}, {"frequency_cm-1": 78, "symmetry": "Au (∥ b)", "relative_intensity": 0, "raman_active": false, "kinetic_energy": "As 37%, O 34%, Co 26%"}, {"frequency_cm-1": 82, "symmetry": "Ag", "relative_intensity": null, "raman_active": true, "kinetic_energy": "Sr 40%, Co 21%, As 20%"}, {"frequency_cm-1": 89, "symmetry": "Bg", "relative_intensity": null, "raman_active": true, "kinetic_energy": "As 40%, O 33%, Sr 18%"}, {"frequency_cm-1": 90, "symmetry": "Ag", "relative_intensity": null, "raman_active": true, "kinetic_energy": "As 44%, O 34%"}, {"frequency_cm-1": 91, "symmetry": "Au (∥ b)", "relative_intensity": 3, "raman_active": false, "kinetic_energy": "Sr 62%, O 19%, As 15%"}, {"frequency_cm-1": 99, "symmetry": "Bu (⊥ b)", "relative_intensity": 1, "raman_active": false, "kinetic_energy": "Sr 33%, O 26%, As 22%"}, {"frequency_cm-1": 99, "symmetry": "Au (∥ b)", "relative_intensity": 1, "raman_active": false, "kinetic_energy": "Sr 65%, O 18%"}, {"frequency_cm-1": 100, "symmetry": "Bg", "relative_intensity": null, "raman_active": true, "kinetic_energy": "Co 33%, Sr 32%, As 20%"}, {"frequency_cm-1": 100, "symmetry": "Ag", "relative_intensity": null, "raman_active": true, "kinetic_energy": "Sr 33%, O 28%, As 24%"}, {"frequency_cm-1": 106, "symmetry": "Bg", "relative_intensity": null, "raman_active": true, "kinetic_energy": "As 43%, O 30%, Co 18%", "motion": "shifts As₂O₇ groups"}, {"frequency_cm-1": 110, "symmetry": "Ag", "relative_intensity": null, "raman_active": true, "kinetic_energy": "Sr 50%, O 21%, Co 17%"}, {"frequency_cm-1": 111, "symmetry": "Bu (⊥ b)", "relative_intensity": 6, "raman_active": false, "kinetic_energy": "Sr 44%, O 31%, As 19%"}, {"frequency_cm-1": 112, "symmetry": "Au (∥ b)", "relative_intensity": 0, "raman_active": false, "kinetic_energy": "O 42%, Co 27%, As 20%"}, {"frequency_cm-1": 119, "symmetry": "Bg", "relative_intensity": null, "raman_active": true, "kinetic_energy": "O 44%, Sr 29%, Co 21%"}, {"frequency_cm-1": 119, "symmetry": "Ag", "relative_intensity": null, "raman_active": true, "kinetic_energy": "O 44%, As 33%"}, {"frequency_cm-1": 122, "symmetry": "Bg", "relative_intensity": null, "raman_active": true, "kinetic_energy": "As 36%, O 30%, Sr 28%"}, {"frequency_cm-1": 123, "symmetry": "Au (∥ b)", "relative_intensity": 0, "raman_active": false, "kinetic_energy": "Sr 55%, O 25%"}, {"frequency_cm-1": 129, "symmetry": "Bu (⊥ b)", "relative_intensity": 14, "raman_active": false, "kinetic_energy": "O 68%"}, {"frequency_cm-1": 130, "symmetry": "Bg", "relative_intensity": null, "raman_active": true, "kinetic_energy": "O 43%, As 26%, Sr 17%"}, {"frequency_cm-1": 132, "symmetry": "Au (∥ b)", "relative_intensity": 0, "raman_active": false, "kinetic_energy": "O 46%, As 43%", "motion": "shifts As₂O₇ groups"}, {"frequency_cm-1": 136, "symmetry": "Ag", "relative_intensity": null, "raman_active": true, "kinetic_energy": "Sr 57%, Co 24%, O 18%"}, {"frequency_cm-1": 138, "symmetry": "Bu (⊥ b)", "relative_intensity": 5, "raman_active": false, "kinetic_energy": "Sr 60%"}, {"frequency_cm-1": 141, "symmetry": "Au (∥ b)", "relative_intensity": 0, "raman_active": false, "kinetic_energy": "O 49%, As 27%, Co 17%"}, {"frequency_cm-1": 145, "symmetry": "Ag", "relative_intensity": null, "raman_active": true, "kinetic_energy": "O 53%, As 37%"}, {"frequency_cm-1": 145, "symmetry": "Bu (⊥ b)", "relative_intensity": 12, "raman_active": false, "kinetic_energy": "O 59%, Co 17%"}, {"frequency_cm-1": 151, "symmetry": "Au (∥ b)", "relative_intensity": 0, "raman_active": false, "kinetic_energy": "As 34%, O 28%, Sr 23%"}, {"frequency_cm-1": 153, "symmetry": "Bg", "relative_intensity": null, "raman_active": true, "kinetic_energy": "O 38%, Sr 32%, As 20%"}, {"frequency_cm-1": 154, "symmetry": "Au (∥ b)", "relative_intensity": 0, "raman_active": false, "kinetic_energy": "O 57%, As 15%"}, {"frequency_cm-1": 156, "symmetry": "Ag", "relative_intensity": null, "raman_active": true, "kinetic_energy": "O 43%, Co 32%, Sr 18%"}, {"frequency_cm-1": 161, "symmetry": "Bg", "relative_intensity": null, "raman_active": true, "kinetic_energy": "O 72%, Sr 18%"}, {"frequency_cm-1": 163, "symmetry": "Ag", "relative_intensity": null, "raman_active": true, "kinetic_energy": "O 60%, As 23%"}, {"frequency_cm-1": 163, "symmetry": "Bu (⊥ b)", "relative_intensity": 12, "raman_active": false, "kinetic_energy": "Sr 45%, O 31%, Co 16%"}, {"frequency_cm-1": 172, "symmetry": "Bg", "relative_intensity": null, "raman_active": true, "kinetic_energy": "Sr 45%, As 20%, O 19%"}, {"frequency_cm-1": 181, "symmetry": "Bu (⊥ b)", "relative_intensity": 2, "raman_active": false, "kinetic_energy": "O 41%, As 28%, Sr 24%"}, {"frequency_cm-1": 182, "symmetry": "Au (∥ b)", "relative_intensity": 7, "raman_active": false, "kinetic_energy": "O 54%, Sr 17%, As 16%"}, {"frequency_cm-1": 186, "symmetry": "Ag", "relative_intensity": null, "raman_active": true, "kinetic_energy": "O 53%, As 27%"}, {"frequency_cm-1": 193, "symmetry": "Bg", "relative_intensity": null, "raman_active": true, "kinetic_energy": "Co 35%, O 33%, Sr 18%"}, {"frequency_cm-1": 204, "symmetry": "Bu (⊥ b)", "relative_intensity": 5, "raman_active": false, "kinetic_energy": "O 42%, As 32%"}, {"frequency_cm-1": 204, "symmetry": "Ag", "relative_intensity": null, "raman_active": true, "kinetic_energy": "Co 39%, O 31%, As 27%"}, {"frequency_cm-1": 206, "symmetry": "Au (∥ b)", "relative_intensity": 1, "raman_active": false, "kinetic_energy": "O 47%, As 26%, Co 23%"}, {"frequency_cm-1": 212, "symmetry": "Bu (⊥ b)", "relative_intensity": 6, "raman_active": false, "kinetic_energy": "O 48%, Co 42%"}, {"frequency_cm-1": 214, "symmetry": "Bg", "relative_intensity": null, "raman_active": true, "kinetic_energy": "O 39%, Co 37%, As 19%"}, {"frequency_cm-1": 223, "symmetry": "Ag", "relative_intensity": null, "raman_active": true, "kinetic_energy": "O 59%, As 27%", "motion": "bends As₂O₇ groups"}, {"frequency_cm-1": 227, "symmetry": "Bu (⊥ b)", "relative_intensity": 4, "raman_active": false, "kinetic_energy": "O 41%, Co 37%, As 16%"}, {"frequency_cm-1": 235, "symmetry": "Bg", "relative_intensity": null, "raman_active": true, "kinetic_energy": "O 45%, As 33%, Co 21%"}, {"frequency_cm-1": 237, "symmetry": "Au (∥ b)", "relative_intensity": 10, "raman_active": false, "kinetic_energy": "O 40%, As 28%, Co 28%"}, {"frequency_cm-1": 244, "symmetry": "Ag", "relative_intensity": null, "raman_active": true, "kinetic_energy": "O 68%, As 22%", "motion": "bends As₂O₇ groups"}, {"frequency_cm-1": 245, "symmetry": "Bu (⊥ b)", "relative_intensity": 10, "raman_active": false, "kinetic_energy": "O 61%, As 21%, Co 15%", "motion": "bends As₂O₇ groups"}, {"frequency_cm-1": 251, "symmetry": "Au (∥ b)", "relative_intensity": 3, "raman_active": false, "kinetic_energy": "O 62%, Co 22%, As 16%", "motion": "bends As₂O₇ groups"}, {"frequency_cm-1": 257, "symmetry": "Au (∥ b)", "relative_intensity": 0, "raman_active": false, "kinetic_energy": "O 84%", "motion": "bends As₂O₇ groups"}, {"frequency_cm-1": 260, "symmetry": "Bu (⊥ b)", "relative_intensity": 2, "raman_active": false, "kinetic_energy": "O 77%", "motion": "bends As₂O₇ groups"}, {"frequency_cm-1": 260, "symmetry": "Ag", "relative_intensity": null, "raman_active": true, "kinetic_energy": "O 68%, As 17%", "motion": "bends As₂O₇ groups"}, {"frequency_cm-1": 263, "symmetry": "Bg", "relative_intensity": null, "raman_active": true, "kinetic_energy": "O 83%", "motion": "bends As₂O₇ groups"}, {"frequency_cm-1": 266, "symmetry": "Bg", "relative_intensity": null, "raman_active": true, "kinetic_energy": "O 64%, As 18%"}, {"frequency_cm-1": 271, "symmetry": "Au (∥ b)", "relative_intensity": 27, "raman_active": false, "kinetic_energy": "O 64%, Co 26%", "motion": "bends As₂O₇ groups"}, {"frequency_cm-1": 275, "symmetry": "Bu (⊥ b)", "relative_intensity": 1, "raman_active": false, "kinetic_energy": "O 69%, Co 16%", "motion": "bends As₂O₇ groups"}, {"frequency_cm-1": 275, "symmetry": "Ag", "relative_intensity": null, "raman_active": true, "kinetic_energy": "O 70%, As 16%", "motion": "bends As₂O₇ groups"}, {"frequency_cm-1": 278, "symmetry": "Bg", "relative_intensity": null, "raman_active": true, "kinetic_energy": "O 68%, As 16%", "motion": "bends As₂O₇ groups"}, {"frequency_cm-1": 280, "symmetry": "Au (∥ b)", "relative_intensity": 3, "raman_active": false, "kinetic_energy": "O 70%, As 27%", "motion": "bends As₂O₇ groups"}, {"frequency_cm-1": 292, "symmetry": "Bg", "relative_intensity": null, "raman_active": true, "kinetic_energy": "O 65%, As 30%", "motion": "bends As₂O₇ groups"}, {"frequency_cm-1": 292, "symmetry": "Bu (⊥ b)", "relative_intensity": 3, "raman_active": false, "kinetic_energy": "O 60%, As 34%", "motion": "bends As₂O₇ groups"}, {"frequency_cm-1": 293, "symmetry": "Au (∥ b)", "relative_intensity": 0, "raman_active": false, "kinetic_energy": "O 68%, Co 16%, As 16%", "motion": "bends As₂O₇ groups"}, {"frequency_cm-1": 296, "symmetry": "Ag", "relative_intensity": null, "raman_active": true, "kinetic_energy": "O 76%", "motion": "bends As₂O₇ groups"}, {"frequency_cm-1": 305, "symmetry": "Bu (⊥ b)", "relative_intensity": 8, "raman_active": false, "kinetic_energy": "O 78%, As 17%", "motion": "bends As₂O₇ groups"}, {"frequency_cm-1": 317, "symmetry": "Ag", "relative_intensity": null, "raman_active": true, "kinetic_energy": "O 73%, Co 16%", "motion": "bends As₂O₇ groups"}, {"frequency_cm-1": 318, "symmetry": "Bg", "relative_intensity": null, "raman_active": true, "kinetic_energy": "O 74%", "motion": "bends As₂O₇ groups"}, {"frequency_cm-1": 333, "symmetry": "Bu (⊥ b)", "relative_intensity": 7, "raman_active": false, "kinetic_energy": "O 75%, As 17%", "motion": "bends As₂O₇ groups"}, {"frequency_cm-1": 338, "symmetry": "Au (∥ b)", "relative_intensity": 4, "raman_active": false, "kinetic_energy": "O 83%", "motion": "bends As₂O₇ groups"}, {"frequency_cm-1": 353, "symmetry": "Ag", "relative_intensity": null, "raman_active": true, "kinetic_energy": "O 77%, As 16%", "motion": "bends As₂O₇ groups"}, {"frequency_cm-1": 354, "symmetry": "Bg", "relative_intensity": null, "raman_active": true, "kinetic_energy": "O 88%", "motion": "bends As₂O₇ groups"}, {"frequency_cm-1": 363, "symmetry": "Bu (⊥ b)", "relative_intensity": 47, "raman_active": false, "kinetic_energy": "O 88%", "motion": "bends As₂O₇ groups"}, {"frequency_cm-1": 373, "symmetry": "Au (∥ b)", "relative_intensity": 83, "raman_active": false, "kinetic_energy": "O 82%, As 16%", "motion": "bends As₂O₇ groups"}, {"frequency_cm-1": 377, "symmetry": "Ag", "relative_intensity": null, "raman_active": true, "kinetic_energy": "O 78%, As 21%", "motion": "bends As₂O₇ groups"}, {"frequency_cm-1": 384, "symmetry": "Au (∥ b)", "relative_intensity": 0, "raman_active": false, "kinetic_energy": "O 88%", "motion": "bends As₂O₇ groups"}, {"frequency_cm-1": 387, "symmetry": "Ag", "relative_intensity": null, "raman_active": true, "kinetic_energy": "O 92%", "motion": "bends As₂O₇ groups"}, {"frequency_cm-1": 392, "symmetry": "Bu (⊥ b)", "relative_intensity": 3, "raman_active": false, "kinetic_energy": "O 92%", "motion": "bends As₂O₇ groups"}, {"frequency_cm-1": 394, "symmetry": "Bg", "relative_intensity": null, "raman_active": true, "kinetic_energy": "O 91%", "motion": "bends As₂O₇ groups"}, {"frequency_cm-1": 400, "symmetry": "Au (∥ b)", "relative_intensity": 1, "raman_active": false, "kinetic_energy": "O 84%", "motion": "bends As₂O₇ groups"}, {"frequency_cm-1": 408, "symmetry": "Ag", "relative_intensity": null, "raman_active": true, "kinetic_energy": "O 86%", "motion": "bends As₂O₇ groups"}, {"frequency_cm-1": 408, "symmetry": "Bg", "relative_intensity": null, "raman_active": true, "kinetic_energy": "O 93%", "motion": "bends As₂O₇ groups"}, {"frequency_cm-1": 419, "symmetry": "Bg", "relative_intensity": null, "raman_active": true, "kinetic_energy": "O 87%", "motion": "bends As₂O₇ groups"}, {"frequency_cm-1": 419, "symmetry": "Bu (⊥ b)", "relative_intensity": 67, "raman_active": false, "kinetic_energy": "O 84%", "motion": "bends As₂O₇ groups"}, {"frequency_cm-1": 433, "symmetry": "Ag", "relative_intensity": null, "raman_active": true, "kinetic_energy": "O 85%", "motion": "bends As₂O₇ groups"}, {"frequency_cm-1": 441, "symmetry": "Bu (⊥ b)", "relative_intensity": 7, "raman_active": false, "kinetic_energy": "O 86%", "motion": "bends As₂O₇ groups"}, {"frequency_cm-1": 446, "symmetry": "Bg", "relative_intensity": null, "raman_active": true, "kinetic_energy": "O 79%", "motion": "bends As₂O₇ groups"}, {"frequency_cm-1": 453, "symmetry": "Au (∥ b)", "relative_intensity": 8, "raman_active": false, "kinetic_energy": "O 91%", "motion": "bends As₂O₇ groups"}, {"frequency_cm-1": 455, "symmetry": "Bu (⊥ b)", "relative_intensity": 4, "raman_active": false, "kinetic_energy": "O 90%", "motion": "bends As₂O₇ groups"}, {"frequency_cm-1": 457, "symmetry": "Bg", "relative_intensity": null, "raman_active": true, "kinetic_energy": "O 91%", "motion": "bends As₂O₇ groups"}, {"frequency_cm-1": 462, "symmetry": "Au (∥ b)", "relative_intensity": 7, "raman_active": false, "kinetic_energy": "O 77%, As 15%", "motion": "bends As₂O₇ groups"}, {"frequency_cm-1": 463, "symmetry": "Ag", "relative_intensity": null, "raman_active": true, "kinetic_energy": "O 88%", "motion": "bends As₂O₇ groups"}, {"frequency_cm-1": 466, "symmetry": "Au (∥ b)", "relative_intensity": 0, "raman_active": false, "kinetic_energy": "O 78%, As 16%", "motion": "bends As₂O₇ groups"}, {"frequency_cm-1": 472, "symmetry": "Ag", "relative_intensity": null, "raman_active": true, "kinetic_energy": "O 77%, As 17%", "motion": "bends As₂O₇ groups"}, {"frequency_cm-1": 484, "symmetry": "Bu (⊥ b)", "relative_intensity": 22, "raman_active": false, "kinetic_energy": "O 72%, As 19%", "motion": "bends As₂O₇ groups"}, {"frequency_cm-1": 491, "symmetry": "Bg", "relative_intensity": null, "raman_active": true, "kinetic_energy": "O 75%, As 17%", "motion": "bends As₂O₇ groups"}, {"frequency_cm-1": 569, "symmetry": "Bu (⊥ b)", "relative_intensity": 17, "raman_active": false, "kinetic_energy": "O 79%, As 21%", "motion": "stretches As–O symmetrically"}, {"frequency_cm-1": 577, "symmetry": "Au (∥ b)", "relative_intensity": 11, "raman_active": false, "kinetic_energy": "O 80%, As 20%", "motion": "stretches As–O symmetrically"}, {"frequency_cm-1": 590, "symmetry": "Bg", "relative_intensity": null, "raman_active": true, "kinetic_energy": "O 77%, As 22%", "motion": "stretches As–O symmetrically"}, {"frequency_cm-1": 590, "symmetry": "Ag", "relative_intensity": null, "raman_active": true, "kinetic_energy": "O 77%, As 23%", "motion": "stretches As–O symmetrically"}, {"frequency_cm-1": 765, "symmetry": "Ag", "relative_intensity": null, "raman_active": true, "kinetic_energy": "O 89%", "motion": "stretches As–O"}, {"frequency_cm-1": 767, "symmetry": "Bu (⊥ b)", "relative_intensity": 68, "raman_active": false, "kinetic_energy": "O 90%", "motion": "stretches As–O"}, {"frequency_cm-1": 775, "symmetry": "Bg", "relative_intensity": null, "raman_active": true, "kinetic_energy": "O 87%", "motion": "stretches As–O"}, {"frequency_cm-1": 779, "symmetry": "Au (∥ b)", "relative_intensity": 100, "raman_active": false, "kinetic_energy": "O 90%", "motion": "stretches As–O"}, {"frequency_cm-1": 803, "symmetry": "Ag", "relative_intensity": null, "raman_active": true, "kinetic_energy": "O 82%, As 18%", "motion": "stretches As–O antisymmetrically"}, {"frequency_cm-1": 806, "symmetry": "Bg", "relative_intensity": null, "raman_active": true, "kinetic_energy": "O 82%, As 18%", "motion": "stretches As–O antisymmetrically"}, {"frequency_cm-1": 815, "symmetry": "Au (∥ b)", "relative_intensity": 9, "raman_active": false, "kinetic_energy": "O 82%, As 18%", "motion": "stretches As–O antisymmetrically"}, {"frequency_cm-1": 815, "symmetry": "Bu (⊥ b)", "relative_intensity": 73, "raman_active": false, "kinetic_energy": "O 81%, As 19%", "motion": "stretches As–O antisymmetrically"}, {"frequency_cm-1": 820, "symmetry": "Bg", "relative_intensity": null, "raman_active": true, "kinetic_energy": "O 87%", "motion": "stretches As–O"}, {"frequency_cm-1": 822, "symmetry": "Ag", "relative_intensity": null, "raman_active": true, "kinetic_energy": "O 87%", "motion": "stretches As–O"}, {"frequency_cm-1": 827, "symmetry": "Bu (⊥ b)", "relative_intensity": 77, "raman_active": false, "kinetic_energy": "O 88%", "motion": "stretches As–O"}, {"frequency_cm-1": 831, "symmetry": "Au (∥ b)", "relative_intensity": 21, "raman_active": false, "kinetic_energy": "O 86%", "motion": "stretches As–O"}, {"frequency_cm-1": 832, "symmetry": "Ag", "relative_intensity": null, "raman_active": true, "kinetic_energy": "O 82%, As 18%", "motion": "stretches As–O antisymmetrically"}, {"frequency_cm-1": 845, "symmetry": "Bu (⊥ b)", "relative_intensity": 61, "raman_active": false, "kinetic_energy": "O 88%", "motion": "stretches As–O antisymmetrically"}, {"frequency_cm-1": 848, "symmetry": "Au (∥ b)", "relative_intensity": 23, "raman_active": false, "kinetic_energy": "O 89%", "motion": "stretches As–O"}, {"frequency_cm-1": 849, "symmetry": "Bg", "relative_intensity": null, "raman_active": true, "kinetic_energy": "O 87%", "motion": "stretches As–O"}, {"frequency_cm-1": 864, "symmetry": "Ag", "relative_intensity": null, "raman_active": true, "kinetic_energy": "O 87%", "motion": "stretches As–O antisymmetrically"}, {"frequency_cm-1": 872, "symmetry": "Au (∥ b)", "relative_intensity": 13, "raman_active": false, "kinetic_energy": "O 94%", "motion": "stretches As–O"}, {"frequency_cm-1": 872, "symmetry": "Bu (⊥ b)", "relative_intensity": 2, "raman_active": false, "kinetic_energy": "O 91%", "motion": "stretches As–O"}, {"frequency_cm-1": 874, "symmetry": "Bg", "relative_intensity": null, "raman_active": true, "kinetic_energy": "O 85%, As 15%", "motion": "stretches As–O"}, {"frequency_cm-1": 879, "symmetry": "Bu (⊥ b)", "relative_intensity": 54, "raman_active": false, "kinetic_energy": "O 84%, As 16%", "motion": "stretches As–O"}, {"frequency_cm-1": 879, "symmetry": "Ag", "relative_intensity": null, "raman_active": true, "kinetic_energy": "O 95%", "motion": "stretches As–O symmetrically"}, {"frequency_cm-1": 880, "symmetry": "Bg", "relative_intensity": null, "raman_active": true, "kinetic_energy": "O 90%", "motion": "stretches As–O"}, {"frequency_cm-1": 890, "symmetry": "Au (∥ b)", "relative_intensity": 10, "raman_active": false, "kinetic_energy": "O 80%, As 20%", "motion": "stretches As–O antisymmetrically"}, {"frequency_cm-1": 891, "symmetry": "Ag", "relative_intensity": null, "raman_active": true, "kinetic_energy": "O 80%, As 20%", "motion": "stretches As–O antisymmetrically"}, {"frequency_cm-1": 896, "symmetry": "Au (∥ b)", "relative_intensity": 7, "raman_active": false, "kinetic_energy": "O 81%, As 19%", "motion": "stretches As–O antisymmetrically"}, {"frequency_cm-1": 900, "symmetry": "Bu (⊥ b)", "relative_intensity": 7, "raman_active": false, "kinetic_energy": "O 81%, As 19%", "motion": "stretches As–O antisymmetrically"}, {"frequency_cm-1": 901, "symmetry": "Bg", "relative_intensity": null, "raman_active": true, "kinetic_energy": "O 80%, As 19%", "motion": "stretches As–O antisymmetrically"}]}, "ground_state": {"method": "r²SCAN+U", "program": "dft", "energy_above_hull_meV_per_atom": 0, "magnetic_order": "antiferromagnetic", "kind_of_order_is_decided_in_this_method": false}, "notes_on_the_results": {"notes": ["The second strongest line, at 373 cm⁻¹, is 83% as strong as the strongest, so a small error could make them change places.", "The Born charges, as means over directions and each element's atoms, are 2.62 for Sr, 2.28 for Co, 3.52 for As and −1.71 for O. A line's dipole needn't follow from the mean Born charges, since their principal values run from −3.20 to −0.91 for O.", "The remaining notes are on the crystal's structure and ground state.", "The magnetic order is undecided, since the lowest states are too close to rank with confidence.", "The gap depends on the order: in r²SCAN+U and on the same k-points, another state, with a net moment of 1.5 μB per formula unit, has a gap that is 0.07 eV narrower."]}, "run_times": {"this_property": ["r²SCAN+U finite-difference Γ-point phonons with their ground state (44 atoms, 16 k-points, spin-polarised): 58 min on 16 vCPUs (AMD EPYC).", "r²SCAN+U single point with Berry-phase polarisation, 67 runs (44 atoms, 24 k-points, spin-polarised): 40 to 59 s each on 16 vCPUs (AMD EPYC), summing to 57 min.", "HSE06 single point (44 atoms, 6 k-points, spin-polarised): 15 min on 16 vCPUs (AMD EPYC).", "HSE06 DFPT permittivity and Born charges with their ground state (44 atoms, 6 k-points, further k-points of its own for the field's response, spin-polarised): 15 min on 32 vCPUs (AMD EPYC).", "Together these used 43 vCPU-hours."]}}